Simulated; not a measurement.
{"material": "amorphous SiO₂/largely crystalline HfO₂ with an oxide layer of 50% Hg and 50% Mo", "family": "dipole layers between amorphous silica and largely crystalline hafnia", "design": {"dopant": "Mo", "codopant": "Hg", "share": 50}, "added_cations_1e14_per_cm2": {"Hg": 3.63, "Mo": 3.63}, "method": "Learned potentials made this structure. NEP89 quenched the two films, and PET-MAD relaxed them, and then, with every mass set to 25 u, melted the middle of the stack at 5000 K, held it at 3200 K for 4.5 ps, cooled it to 1400 K in 9 ps and then to 100 K, and relaxed it. r²SCAN at 500 eV (PAW, Γ point, dipole correction) then relaxed it for up to 12 steps, towards 0.12 eV/Å. Atoms tagged 0 stayed where the potentials put them, and those tagged 2 moved as one body. The undoped stacks' and crystalline oxides' values were calculated beforehand in the DFT code, with the same PAW files. A threshold shift is the vacuum step of a blank, which is the same stack with a layer of HfO₂, less this stack's.", "check_against_measurements": "This method missed its check: for six elements, differences between mean shifts were 0.32 V off, where 0.25 was allowed and predicting no change gives 0.44. That supports a large change's direction, and not its size. The other quantities are unchecked. No measured shift was compared for Hg. No measured shift was compared for Mo.", "limits": "There is no silicon channel, gate metal or fixed charge, and the layer was put at the interface by hand. The potentials have no explicit long-range electrostatics. PET-MAD's energies favour large dipoles more than r²SCAN's do, so it probably exaggerates differences between layers. The slab's free faces can set its gap. The melt's height is fixed by an assumed volume for each oxide, which the added thickness mostly repeats.", "note": "This is one small glass. Its step scatters from glass to glass by 0.6 to 1.2 V, depending on the layer, so only the mean of many is a prediction. A state's shares are as the DFT code divides it among the atoms, and another division would give other shares.", "zero_of_the_shifts": "The blank only adds HfO₂ to HfO₂, which should shift nothing, yet its vacuum step lies 0.26 ± 0.05 V from that of the stack with no layer, for an unknown cause. So the zero of these shifts is unsure by about that much, and those from the blank were mostly more negative than the measured ones.", "threshold_shift_of_all_cells_V": {"mean": -0.669, "standard_error": 0.073, "cells": 98, "mean_from_the_stack_with_no_layer": -0.416}, "r2SCAN": {"vacuum_step_hafnia_less_silica_eV": -1.601, "slab_gap_eV": 0.942, "highest_filled_state_shares": {"Si": 0.0, "O": 0.95, "Hf": 0.05, "Mo": 0.0, "Hg": 0.0}, "lowest_empty_state_shares": {"Si": 0.0, "O": 0.45, "Hf": 0.02, "Mo": 0.01, "Hg": 0.52}, "threshold_shift_V": -0.0, "largest_force_left_eV_per_angstrom": 0.28, "dopants": {"Hg": {"effective_coordination_number": 1.91, "oxygen_bond_angstrom": 2.036, "share_of_its_oxygens_on_Si": 0.0, "share_of_its_oxygens_on_Hf": 0.57}, "Mo": {"effective_coordination_number": 3.75, "oxygen_bond_angstrom": 1.762, "share_of_its_oxygens_on_Si": 0.12, "share_of_its_oxygens_on_Hf": 0.25}}, "Si_O_Si_bridges": 47, "oxygens_on_one_Si": 2, "O_O_bonds": 0}, "structure_from_the_learned_potentials": {"cell_angstrom": [10.5, 10.5, 30.0], "elements": "Si Si Si Si O Si O O O O O O O O Si O Si O O O O Si Si O Si O Si Si O Si O Si O O Si O O Si Si O Si O O O Si O Si O O O O O O O O Si O O O Si O O O O O O Si O O O Si O O O O Hf Hf Hf O O Hf O Hf O Hf O O Hf O O Hf Hf O O Hf Hf O O Hf Hf O O O O Hf O O Hf O Hf O O Hf O O O O O O O Hf O O O O Hf Hf O O O O O Hf Hf O O O O O O O O Hf Hf O O O O O O O Mo Mo Hg Hg O O O O Mo Hg O O Mo O Hg O O", "tags": "101101010100101010011001100100000010100100011100110111110010110101011110122222222111122111122121111111221112212121212212111211212211122212122222111111111111111111111111", "positions_angstrom": [[5.493, 1.086, 11.068], [0.029, 0.477, 6.272], [3.114, 0.447, 12.501], [1.355, 1.08, 9.905], [0.359, 4.674, 5.633], [9.564, 2.648, 10.999], [9.82, 3.483, 7.655], [9.218, 1.255, 11.737], [0.684, 6.24, 7.843], [6.864, 0.435, 11.643], [0.181, 1.954, 5.621], [3.672, 9.9, 7.925], [10.012, 7.653, 10.008], [10.15, 7.222, 5.644], [4.732, 3.807, 9.61], [7.643, 7.976, 5.722], [10.267, 6.254, 9.185], [6.54, 6.491, 7.52], [8.519, 3.264, 5.352], [4.95, 10.466, 10.04], [1.091, 8.419, 11.969], [5.299, 6.483, 8.532], [2.772, 0.63, 7.323], [2.246, 0.867, 13.771], [8.363, 10.435, 11.326], [7.267, 3.893, 7.575], [9.726, 9.904, 8.793], [3.206, 5.144, 11.927], [4.418, 3.445, 8.024], [9.18, 8.419, 6.149], [9.658, 9.838, 5.473], [4.358, 3.107, 6.454], [4.987, 6.878, 5.442], [2.139, 1.494, 8.551], [0.248, 5.118, 11.864], [1.559, 10.446, 6.481], [2.896, 8.719, 10.053], [0.732, 6.16, 6.213], [6.57, 6.749, 5.932], [5.215, 7.981, 9.151], [3.713, 6.039, 6.104], [9.44, 8.628, 7.768], [3.912, 6.239, 7.708], [5.53, 2.535, 10.281], [4.214, 9.249, 9.297], [3.207, 6.754, 11.645], [8.556, 4.02, 8.53], [9.779, 0.637, 7.717], [4.522, 1.231, 12.354], [9.959, 6.469, 12.358], [2.232, 6.563, 5.711], [0.42, 2.349, 10.183], [5.539, 5.242, 9.556], [2.728, 0.728, 16.486], [8.459, 3.154, 9.897], [10.092, 7.93, 11.636], [7.074, 5.351, 5.282], [8.817, 5.601, 8.853], [9.802, 3.825, 12.078], [9.993, 3.36, 6.044], [0.53, 5.315, 10.262], [3.972, 4.399, 17.19], [3.708, 4.437, 5.756], [0.56, 10.162, 9.667], [3.584, 1.677, 6.365], [1.708, 4.835, 12.496], [7.146, 3.866, 5.95], [3.479, 4.199, 10.599], [2.305, 0.835, 11.154], [8.436, 10.128, 9.731], [2.65, 8.261, 11.585], [5.812, 2.971, 5.72], [0.685, 2.824, 20.837], [0.751, 6.665, 24.666], [7.754, 6.665, 24.658], [4.254, 0.046, 23.188], [6.003, 2.711, 24.288], [7.753, 0.048, 23.19], [6.003, 4.181, 22.896], [9.506, 6.71, 22.703], [9.502, 2.71, 24.295], [5.505, 2.62, 18.61], [4.209, 9.461, 19.158], [7.65, 2.794, 20.454], [0.766, 9.524, 19.22], [6.004, 6.709, 22.703], [9.504, 4.181, 22.904], [4.158, 4.255, 19.325], [4.31, 8.053, 20.64], [4.551, 9.072, 17.176], [7.758, 9.427, 19.551], [7.754, 5.296, 23.185], [7.749, 3.858, 24.716], [4.239, 5.557, 21.03], [0.754, 5.298, 23.191], [7.893, 4.381, 19.217], [6.023, 5.266, 19.178], [7.786, 8.074, 21.028], [0.812, 4.281, 19.379], [2.494, 1.65, 20.582], [7.069, 4.942, 14.183], [4.3, 2.83, 20.814], [2.5, 1.462, 22.706], [2.502, 9.434, 22.904], [9.485, 1.658, 20.565], [0.768, 8.082, 20.792], [2.537, 0.24, 19.148], [0.751, 0.048, 23.191], [6.005, 1.458, 22.705], [6.044, 6.837, 20.546], [2.5, 6.712, 22.707], [2.436, 8.262, 18.923], [4.253, 5.297, 23.187], [6.313, 8.07, 18.976], [4.255, 6.663, 24.661], [1.702, 8.999, 14.981], [9.502, 9.433, 22.899], [4.254, 3.856, 24.714], [4.242, 0.298, 21.05], [6.004, 9.43, 22.899], [5.914, 1.572, 20.544], [7.734, 0.325, 21.106], [7.799, 5.546, 21.017], [0.753, 1.416, 24.666], [9.552, 5.532, 19.109], [9.545, 6.953, 20.598], [2.503, 2.71, 24.291], [0.723, 0.304, 20.998], [7.752, 9.107, 24.716], [0.75, 9.108, 24.716], [9.401, 0.293, 19.133], [0.762, 5.556, 21.053], [2.511, 6.979, 20.548], [2.502, 7.96, 24.292], [4.254, 9.105, 24.715], [0.753, 3.858, 24.718], [9.007, 9.092, 12.034], [7.753, 1.415, 24.665], [6.012, 0.091, 19.179], [4.252, 1.414, 24.66], [2.503, 4.183, 22.902], [9.503, 1.461, 22.709], [6.004, 7.959, 24.288], [9.502, 7.959, 24.289], [9.617, 2.992, 18.848], [9.446, 8.302, 19.053], [5.436, 7.144, 14.967], [2.336, 6.122, 15.465], [2.495, 5.555, 19.128], [10.382, 1.052, 15.338], [0.918, 4.281, 17.234], [2.429, 4.516, 16.263], [5.845, 5.984, 13.639], [6.591, 8.596, 16.376], [9.111, 9.188, 16.505], [4.362, 4.912, 13.025], [7.511, 3.962, 17.206], [2.379, 3.351, 15.05], [6.478, 6.879, 12.336], [1.547, 0.179, 15.404], [3.32, 7.734, 16.274], [5.465, 2.588, 15.53], [2.464, 3.034, 19.097], [6.39, 2.55, 16.942], [7.419, 1.155, 16.873], [9.934, 2.059, 17.025], [0.544, 9.789, 17.181], [3.424, 9.336, 12.521]]}, "structure_after_r2SCAN": {"cell_angstrom": [10.5, 10.5, 30.0], "elements": "Si Si Si Si O Si O O O O O O O O Si O Si O O O O Si Si O Si O Si Si O Si O Si O O Si O O Si Si O Si O O O Si O Si O O O O O O O O Si O O O Si O O O O O O Si O O O Si O O O O Hf Hf Hf O O Hf O Hf O Hf O O Hf O O Hf Hf O O Hf Hf O O Hf Hf O O O O Hf O O Hf O Hf O O Hf O O O O O O O Hf O O O O Hf Hf O O O O O Hf Hf O O O O O O O O Hf Hf O O O O O O O Mo Mo Hg Hg O O O O Mo Hg O O Mo O Hg O O", "tags": "101101010100101010011001100100000010100100011100110111110010110101011110122222222111122111122121111111221112212121212212111211212211122212122222111111111111111111111111", "positions_angstrom": [[5.486, 1.075, 11.066], [0.029, 0.477, 6.272], [3.131, 0.39, 12.481], [1.355, 1.078, 9.905], [0.359, 4.674, 5.633], [9.557, 2.642, 10.993], [9.82, 3.483, 7.655], [9.212, 1.248, 11.735], [0.684, 6.24, 7.843], [6.857, 0.417, 11.64], [0.181, 1.954, 5.621], [3.672, 9.9, 7.925], [10.014, 7.649, 10.009], [10.15, 7.222, 5.644], [4.728, 3.802, 9.597], [7.643, 7.976, 5.722], [10.266, 6.251, 9.177], [6.54, 6.491, 7.52], [8.519, 3.264, 5.352], [4.919, 10.45, 10.062], [1.102, 8.387, 11.963], [5.299, 6.483, 8.532], [2.772, 0.63, 7.323], [2.262, 0.756, 13.786], [8.361, 10.429, 11.321], [7.267, 3.893, 7.575], [9.726, 9.904, 8.793], [3.165, 5.105, 11.905], [4.418, 3.445, 8.024], [9.18, 8.419, 6.149], [9.658, 9.838, 5.473], [4.358, 3.107, 6.454], [4.987, 6.878, 5.442], [2.139, 1.494, 8.551], [0.222, 5.112, 11.861], [1.559, 10.446, 6.481], [2.89, 8.675, 10.034], [0.732, 6.16, 6.213], [6.57, 6.749, 5.932], [5.223, 7.979, 9.163], [3.713, 6.039, 6.104], [9.44, 8.628, 7.768], [3.912, 6.239, 7.708], [5.512, 2.529, 10.293], [4.208, 9.235, 9.288], [3.225, 6.715, 11.667], [8.556, 4.02, 8.53], [9.779, 0.637, 7.717], [4.52, 1.206, 12.367], [9.95, 6.468, 12.373], [2.232, 6.563, 5.711], [0.431, 2.352, 10.208], [5.53, 5.239, 9.562], [2.369, 0.38, 16.622], [8.456, 3.141, 9.892], [10.095, 7.92, 11.627], [7.074, 5.351, 5.282], [8.817, 5.601, 8.853], [9.771, 3.824, 12.078], [9.993, 3.36, 6.044], [0.523, 5.317, 10.269], [3.446, 3.957, 17.307], [3.708, 4.437, 5.756], [0.553, 10.164, 9.678], [3.584, 1.677, 6.365], [1.681, 4.811, 12.501], [7.146, 3.866, 5.95], [3.462, 4.182, 10.584], [2.295, 0.81, 11.168], [8.434, 10.123, 9.732], [2.656, 8.22, 11.563], [5.812, 2.971, 5.72], [0.17, 2.358, 21.004], [0.241, 6.164, 24.818], [7.244, 6.164, 24.811], [3.744, -0.455, 23.34], [5.493, 2.21, 24.441], [7.243, -0.453, 23.342], [5.493, 3.68, 23.048], [8.996, 6.209, 22.855], [8.992, 2.209, 24.448], [4.962, 1.968, 18.734], [3.561, 9.066, 19.309], [7.134, 2.272, 20.561], [0.238, 9.029, 19.48], [5.495, 6.208, 22.855], [8.994, 3.68, 23.057], [3.653, 3.739, 19.448], [3.928, 7.53, 20.599], [4.037, 8.521, 17.431], [7.311, 8.981, 19.696], [7.244, 4.795, 23.338], [7.239, 3.357, 24.868], [3.769, 5.064, 21.165], [0.244, 4.797, 23.344], [7.401, 3.834, 19.334], [5.526, 4.722, 19.274], [7.23, 7.584, 21.126], [0.314, 3.799, 19.531], [1.972, 1.198, 20.76], [6.954, 4.408, 14.202], [3.819, 2.335, 20.949], [1.99, 0.961, 22.858], [1.992, 8.933, 23.057], [8.991, 1.172, 20.746], [0.227, 7.586, 20.992], [1.933, -0.183, 19.287], [0.241, -0.453, 23.344], [5.495, 0.957, 22.858], [5.565, 6.268, 20.692], [1.99, 6.211, 22.86], [1.886, 7.801, 19.155], [3.743, 4.796, 23.339], [6.262, 7.325, 18.885], [3.745, 6.162, 24.814], [1.4, 8.863, 14.961], [8.992, 8.932, 23.052], [3.744, 3.355, 24.866], [3.686, -0.194, 21.177], [5.494, 8.929, 23.051], [5.399, 1.023, 20.713], [7.242, -0.156, 21.255], [7.289, 5.023, 21.146], [0.243, 0.915, 24.819], [9.036, 5.008, 19.255], [9.026, 6.431, 20.748], [1.993, 2.209, 24.444], [0.207, -0.173, 21.181], [7.242, 8.606, 24.868], [0.24, 8.607, 24.869], [8.917, -0.222, 19.318], [0.262, 5.078, 21.185], [2.025, 6.472, 20.718], [1.992, 7.46, 24.445], [3.744, 8.604, 24.868], [0.244, 3.357, 24.871], [9.009, 9.083, 12.035], [7.244, 0.914, 24.818], [5.498, -0.572, 19.401], [3.742, 0.913, 24.813], [1.993, 3.682, 23.055], [8.993, 0.96, 22.861], [5.494, 7.458, 24.441], [8.992, 7.458, 24.441], [9.156, 2.454, 18.976], [8.985, 7.782, 19.167], [5.641, 6.885, 14.982], [1.758, 5.789, 15.624], [2.011, 5.076, 19.291], [10.162, 0.746, 15.404], [0.436, 3.855, 17.386], [1.907, 4.15, 16.39], [5.907, 5.612, 13.646], [6.008, 7.184, 16.911], [8.868, 8.494, 16.694], [4.298, 4.811, 13.044], [7.033, 3.237, 17.367], [1.832, 3.014, 15.148], [6.664, 6.389, 12.352], [1.382, 0.06, 15.278], [2.704, 7.366, 16.487], [5.064, 1.858, 15.72], [1.956, 2.554, 19.25], [5.953, 1.784, 17.146], [6.977, 0.362, 17.124], [9.576, 1.55, 17.163], [0.125, 9.246, 17.354], [3.448, 9.286, 12.498]]}, "run_times": ["melt and quench of 2 cells with the learned potential PET-MAD, 64 runs (168 atoms): 3,523 to 6,731 s each on 4 vCPUs (AMD EPYC, Intel Xeon).", "r²SCAN relaxation, 121 runs (168 atoms): 166 to 1,417 s each on 16 vCPUs (AMD EPYC, Intel Xeon).", "HSE06 single point, 3 runs (168 atoms): 482 to 1,076 s each on 16 vCPUs (AMD EPYC, Intel Xeon)."]}